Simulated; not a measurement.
{"formula": "Li2MgRuO4", "space_group": "P2/m", "property": "orbital make-up of the electronic states", "method": {"name": "r²SCAN, with Löwdin's projections of the states", "program": "our DFT code", "known_error": "In our tests on 61 crystals, our DFT code and VASP agreed within 0.05 eV on a centre and 1 point on a share nine times in ten, but another choice of orbitals often changes a share by 10 to 60% of itself, and typically moves a centre by 0.1 eV, or by 0.3 for an early metal's d and 0.7 for a metal's p."}, "notes": ["Our DFT code projects the states on free atoms' orbitals, made orthogonal by Löwdin's method, and our own script averages over energy, so counts and shares are approximate.", "A shell's centre is the mean energy of the middle 80% of its filled states, over all its element's atoms, and its marks are the means around their 10% and 90% points. Its count includes its share of the bonds, so a formally empty shell has one too.", "What a shell has below the lowest energy that is counted, as in the 2s bands of N, O and F, is left out, so its count can be short.", "Energies are from the valence-band top, and states are counted down to −12 eV. A shell may have gaps between its marks, so its centre is a mean and needn't be a level. Weight in a distant band can pull a mark far out, and the centre too.", "The shares of the highest filled and the lowest empty state are means over any states that are degenerate with them. Those within 0.3 eV can differ, since a flatter band nearby can outweigh that state.", "The rest of the states lies in shells that aren't named, such as most elements' outer s, or in no orbital, as between the atoms. Most metals' empty p shells aren't projected on, so their neighbours' counts and shares take in part of that weight.", "The remaining notes are on the crystal's structure and ground state.", "r²SCAN can choose the wrong magnetic order, or give one to a crystal that really has none."], "caution": "The crystal's structure or ground state is in some doubt; see the notes after the results.", "structure": {"cell": {"a": 5.048, "b": 3.038, "c": 5.069, "beta": 108.38}, "sites": [["Li", "1a", 0, 0, 0], ["Li", "1f", 0, 0.5, 0.5], ["Mg", "1e", 0.5, 0.5, 0], ["Ru", "1g", 0.5, 0, 0.5], ["O", "2m", 0.2721, 0, 0.7487], ["O", "2n", 0.2679, 0.5, 0.2671]], "relaxed_in": "r²SCAN", "starting_structure": "a calculated one, made by putting other elements into a structure from the Materials Project or the Crystallography Open Database and relaxing it with the learned potential PET-OMat"}, "values": {"filled_shells": {"Ru 4d": {"electrons_per_atom": 5.9, "centre_eV": -3.8, "lower_mark_eV": -6.7, "upper_mark_eV": -0.4}, "O 2p": {"electrons_per_atom": 5.2, "centre_eV": -4.15, "lower_mark_eV": -6.4, "upper_mark_eV": -2.1}}, "shares_within_0.3_eV_of_the_valence_band_top_percent": {"Ru 4d": 73, "O 2p": 25, "the rest": 2}, "shares_within_0.3_eV_of_the_conduction_band_bottom_percent": {"Ru 4d": 72, "O 2p": 25, "the rest": 4}, "shares_of_the_highest_filled_state_percent": {"Ru 4d": 66, "O 2p": 32, "the rest": 1}, "shares_of_the_lowest_empty_state_percent": {"Ru 4d": 74, "O 2p": 20, "the rest": 6}}, "ground_state": {"method": "r²SCAN", "program": "our DFT code", "energy_above_hull_meV_per_atom": 16, "magnetic_order": "antiferromagnetic"}, "notes_on_the_results": {"notes": ["The remaining notes are on the crystal's structure and ground state.", "Without a U, the gap in r²SCAN of a compound with moments on an open d shell can be several times too narrow.", "The ground state leaves out spin–orbit coupling, which is strong on Ru, and can change or remove the moments, and with them the order and any gap."]}, "run_times": {"this_property": ["Our DFT code, r²SCAN single point with density of states (16 atoms, 180 k-points, 1,296-point k-mesh for the density of states, spin-polarised): 85 s on 16 vCPUs (Intel Xeon)."]}}